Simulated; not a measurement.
{"formula": "RhPdBi", "space_group": "P4/nmm", "property": "orbital make-up of the electronic states", "method": {"name": "r²SCAN, with Löwdin's projections of the states", "program": "our DFT code", "known_error": "In our tests on 61 crystals, our DFT code and VASP agreed within 0.05 eV on a centre and 1 point on a share nine times in ten, but another choice of orbitals often changes a share by 10 to 60% of itself, and typically moves a centre by 0.1 eV, or by 0.3 for an early metal's d and 0.7 for a metal's p."}, "notes": ["Our DFT code projects the states on free atoms' orbitals, made orthogonal by Löwdin's method, and our own script averages over energy, so counts and shares are approximate.", "A shell's centre is the mean energy of the middle 80% of its filled states, over all its element's atoms, and its marks are the means around their 10% and 90% points. Its count includes its share of the bonds, so a formally empty shell has one too.", "Energies are from the Fermi level, and states are counted down to −12 eV, or −17 for Bi 6s and Bi 6p. A shell may have gaps between its marks, so its centre is a mean and needn't be a level. Weight in a distant band can pull a mark far out, and the centre too.", "Densities of states are of both spins, and are converged to about 5%, except beside narrow peaks and in dips. Those at the Fermi level are averaged over about 0.1 eV, so beside a steep edge they take in its tail.", "The rest of the states lies in shells that aren't named, such as most elements' outer s, or in no orbital, as between the atoms. Most metals' empty p shells aren't projected on, so their neighbours' counts and shares take in part of that weight.", "These states are calculated without spin–orbit coupling, which would split Bi 6p."], "structure": {"origin_choice": 2, "cell": {"a": 4.146, "c": 6.564}, "sites": [["Rh", "2a", 0.75, 0.25, 0], ["Pd", "2c", 0.25, 0.25, 0.3106], ["Bi", "2c", 0.25, 0.25, 0.7301]], "relaxed_in": "r²SCAN", "starting_structure": "a calculated one from the Alexandria database"}, "values": {"filled_shells": {"Rh 4d": {"electrons_per_atom": 8.4, "centre_eV": -2.18, "lower_mark_eV": -4.4, "upper_mark_eV": -0.6}, "Pd 4d": {"electrons_per_atom": 9.4, "centre_eV": -2.44, "lower_mark_eV": -4.2, "upper_mark_eV": -0.8}, "Bi 6s": {"electrons_per_atom": 1.7, "centre_eV": -11.36, "lower_mark_eV": -12.1, "upper_mark_eV": -5.4}, "Bi 6p": {"electrons_per_atom": 3.1, "centre_eV": -3.8, "lower_mark_eV": -5.4, "upper_mark_eV": -1.0}}, "states_at_the_fermi_level_per_eV_per_atom": 0.27, "mean_states_per_eV_per_atom_in_ranges_from_the_fermi_level": {"−1.5 to 0 eV": 1.35, "−0.3 to 0 eV": 0.58, "0 to 0.3 eV": 0.19, "0 to 1.5 eV": 0.44}, "shares_at_the_fermi_level_percent": {"Rh 4d": 39, "Pd 4d": 26, "Bi 6p": 24, "Bi 6s": 4, "the rest": 7}, "states_at_the_fermi_level_per_eV_per_atom_of_its_element": {"Rh 4d": 0.31, "Pd 4d": 0.21, "Bi 6s": 0.033, "Bi 6p": 0.2}}, "ground_state": {"method": "r²SCAN", "program": "our DFT code", "energy_above_hull_meV_per_atom": 24, "magnetic_order": "none"}, "notes_on_the_results": {"notes": ["Within 1.5 eV of the Fermi level the density of states, per eV and atom and averaged over about 0.1 eV, is highest (2.04) at −0.70 eV. Within 1.5 eV of the Fermi level it is lowest (0.16) at +0.35 eV."]}, "run_times": {"this_property": ["Our DFT code, r²SCAN single point with density of states (6 atoms, 486 k-points, 2,560-point k-mesh for the density of states): 41 s on 4 vCPUs (AMD EPYC)."]}}